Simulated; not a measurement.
{"formula": "Ti4Co2Ni3", "space_group": "C2/m", "property": "magnetic ground state among collinear orders", "method": {"name": "r²SCAN", "program": "dft", "known_error": "On metals of V to Ni other than oxides and halides in our tests, it told rightly whether a magnet has a net moment or is an antiferromagnet in 82 of 96, made strong magnets' net moments 14% too large on average, and gave moments to 13 of 22 that have no magnetic order. Its competing phases and elements may have used any of our builds. Put on one zero, their energies agreed within 0.13 meV per atom in nine of ten, but about one magnetic run in fifty ended in another state."}, "notes": ["The moments are spins alone, and a site's is that within a sphere whose radius is about 0.4 of its atom's shortest bond.", "A label such as Ti1 counts that element's sites, in the structure's order.", "The polarisation is averaged over about 0.1 eV.", "Moments that are too large can reverse the polarisation's sign, as they do in iron.", "r²SCAN puts the magnetic metals Cr, Fe and Co too low in energy beside many of their compounds, so one that has been made can seem unstable, most of all where that element is among its competing phases.", "In our tests r²SCAN made most magnetic metals' net moments too large, a few by over half. A weak moment can be several times too large, and even a large one may not be real."], "caution": "Some of these results are doubtful; see the notes after them.", "values": {"magnetic_order": "ferrimagnetic", "kind_of_order_is_decided_in_this_method": true, "net_moment_μB_per_formula_unit": 0.14, "magnetisation_T": 0.014, "site_moments_μB": {"Ti1": 0.33, "Ti2": 0.44, "Co": -1.35, "Ni1": 0.57, "Ni2": -0.08}, "spin_polarisation_at_fermi_level_percent": 38, "list_of_orders": [{"order": "the ground state's order (spins opposed in all of the Co–Ni1 pairs at 2.85 Å, all at 3.20 Å, none of the Co–Co pairs at 4.68 Å and none at 5.61 Å)", "energy_meV_per_magnetic_atom": 0}, {"order": "spins opposed in all of the Co–Ni1 pairs at 2.85 Å, all at 3.20 Å, all of the Co–Co pairs at 4.68 Å and all at 5.61 Å", "energy_meV_per_magnetic_atom": 16.0}, {"order": "spins opposed in half of the Co–Ni1 pairs at 2.85 Å, all at 3.20 Å, half of the Co–Co pairs at 4.68 Å and all at 5.61 Å", "energy_meV_per_magnetic_atom": 33}]}, "structure": {"cell": {"a": 7.759, "b": 3.937, "c": 7.752, "beta": 100}, "sites": [["Ti", "4i", 0.034, 0, 0.3377], ["Ti", "4i", 0.3421, 0, 0.1143], ["Co", "4i", 0.3111, 0, 0.7777], ["Ni", "2a", 0, 0, 0], ["Ni", "4i", 0.3392, 0, 0.4534]], "relaxed_in": "r²SCAN", "starting_structure": "a calculated one from the Alexandria database"}, "ground_state": {"method": "r²SCAN", "program": "dft", "energy_above_hull_meV_per_atom": 120}, "notes_on_the_results": {"notes": ["By their coarse meshes of k-points, the list's energies can be several meV off.", "Spins are opposed in all of the Co–Ni1 pairs at 2.85 Å and in all at 3.20 Å.", "This is the lowest state found from 13 collinear starts. The list's distances and energies, per magnetic atom, are from rougher runs with fewer k-points, on the structure relaxed from parallel spins. Some spins of a parallel start turned over by themselves, so there is no relaxed parallel state to compare with. The list leaves out further states, from +36 up. The atoms that count as magnetic here are all of the Co and 1/3 of the Ni."]}}